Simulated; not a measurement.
{"step": "SiF3* → SiF2* + F*", "face": "Mo₅Si₃(110)", "about": "Part of a network of reactions for the thermal atomic layer deposition of Mo5Si3 on itself. The slab was cut from the crystal at rev-vdW-DF2's lattice (a = 9.661, c = 4.905 Å), and is 6.8 Å thick, with its lowest 39% of atoms held and Si outermost. In rev-vdW-DF2 it had the lowest surface energy of 18 endings of 3 low-index faces that aren't polar, each in its smallest cell, at chemical potentials midway between those of the film's equilibria with its two neighbouring solids. In rev-vdW-DF2's tests of this slab with Cl, CO and an adatom, a finer k-mesh than the energies' moved an energy of adsorption by up to 0.01 eV (0.7%), a wider cell (where the site was the same) by 0.010 eV (0.5%), and more held layers by 0.11 eV (5.8%), where the percentages are of those energies' mean size.", "method": "Plane-wave PAW DFT in our DFT code. rev-vdW-DF2 made the structures and vibrations, from starts that learned potentials proposed, and r²SCAN+rVV10, optB88-vdW and RPBE are single points on those structures. optB88-vdW is close kin to rev-vdW-DF2, so their agreement shows little, and RPBE has no dispersion, so it binds large fragments too weakly. A star marks what is adsorbed. Each fragment is alone in its cell on a clean face, where a film that grows is crowded and rough. Energies are electronic, with no zero-point energy unless they say so. The slab is Mo30Si24, with its lowest 21 atoms held, in a cell of 1.01 nm² by 22.5 Å, with a dipole correction. Its k-mesh is 2×2 shifted for structures and 3×3 for energies, which are extrapolated from a Gaussian smearing of 0.2 eV. Each energy had a search for lower electronic states. rev-vdW-DF2's also tested for a magnet, and the other methods have spin only where it found one. Wavenumbers are with the slab held still, so by the reduced mass the stretch of a bond to one of its atoms is too low, by up to about half where that atom is much the lighter. Reactants and products are each at their lowest found, and apart, from runs that aren't among those timed here. Atoms count as bonded within 1.22 times the sum of their covalent radii plus 0.1 Å, and hollows of different stacking aren't told apart.", "search": "The learned potential PET-MAD began 18 scans and 40 guesses with the bonds half made, and refined the lowest, which it also tried at 24 other places. Another learned potential climbed from 32 copies of the lowest tops. DFT tried 1 of the lowest paths, and a lower one may exist. Moves between sites and conformers are taken to be faster than the step. One calculator jumped between all these structures, which is the likely cause of any warning on its trajectory's energy.", "known_errors": ["Against 15 barriers of small molecules on Ru, Rh, Ir and NiAl, derived from measurements (three are those of functionals that match molecular beams, one of them RPBE), the mean absolute error was 0.41 eV (46% of the mean size) in rev-vdW-DF2, 0.50 (55%) in r²SCAN+rVV10, 0.35 (39%) in optB88-vdW and 0.16 (18%) in RPBE. On average rev-vdW-DF2 put the 7 from the gas 0.56 eV (77%) too low, the 5 splittings on the surface 0.29 eV (31%) too low and the 3 recombinations 0.28 eV (22%) too high. In rev-vdW-DF2, 29 differences between them of over 0.2 eV (0.87 on average) were 58% off, and 86% had the right sign. So rev-vdW-DF2 missed our pass mark (0.2 eV and 25%, with differences under 50% off and 85% right in sign). RPBE met it. Trends between faces are barely tested. No measured case had a halogen, a precursor or a large ligand, or was on Mo or a silicide.", "A random 162 steps were searched again on PET-MAD alone, about three times as hard and from another seed. In rev-vdW-DF2 its top was over 0.1 eV lower (about 14% of a typical barrier) in 24, and that much higher in 11. Only 10 of the lower ones were converged saddles that lead to the products, and those were at most 0.5 eV lower.", "As a test of the program alone, VASP made r²SCAN+rVV10 single points on the same structures for 1099 steps of smaller fragments without spin. Its barriers differed from our DFT code's by a mean 0.004 eV (0.6% of their mean size), and by at most 0.03."], "outcome": "The top is a saddle that was converged on DFT's forces, with a negative curvature along its mode. DFT relaxations from its two sides gave the structures before and after it. Those could stop at 0.05 eV/Å, so either may be a shelf and no true minimum.", "top_above_the_reactants_eV": {"rev-vdW-DF2": 0.57, "r²SCAN+rVV10": 0.65, "optB88-vdW": 0.62, "RPBE": 0.51, "range": "0.14 eV, 24% of their mean size (0.08 eV without RPBE)"}, "reaction_energy_eV": {"rev-vdW-DF2": 0.21, "r²SCAN+rVV10": 0.3, "optB88-vdW": 0.24, "RPBE": 0.12, "range": "0.18 eV, 83% of their mean size (0.09 eV without RPBE)", "signs": "agree"}, "rates": {"about": "By transition-state theory, at kT/h over the highest in free energy of the top and the two sides, with no tunnelling, diffusion or count of equivalent paths. Where two fragments meet, a constant is per site, and is to be multiplied by both coverages. The adsorbate's atoms vibrate harmonically on a rigid slab, with imaginary modes and those under 50 cm⁻¹ raised to that, which understates the entropy of what is loosely bound.", "°C": [200, 300, 400], "forward": {"rev-vdW-DF2_zero_point_change_to_the_top_eV": -0.03, "rev-vdW-DF2_prefactor_over_the_top_at_300_°C_per_s": "4.6e+12", "log10_rate_constant_per_s": {"rev-vdW-DF2": [6.8, 7.9, 8.6], "r²SCAN+rVV10": [6.0, 7.2, 8.0], "optB88-vdW": [6.3, 7.5, 8.3], "RPBE": [7.5, 8.4, 9.1], "range": [1.5, 1.2, 1.1], "range_without_RPBE": [0.8, 0.7, 0.6]}}, "backward": {"rev-vdW-DF2_zero_point_change_to_the_top_eV": -0.01, "rev-vdW-DF2_prefactor_over_the_top_at_300_°C_per_s": "2.5e+12", "log10_rate_constant_per_s": {"rev-vdW-DF2": [8.6, 9.3, 9.8], "r²SCAN+rVV10": [8.7, 9.4, 9.8], "optB88-vdW": [8.5, 9.2, 9.6], "RPBE": [8.3, 9.0, 9.5], "range": [0.4, 0.4, 0.3], "range_without_RPBE": [0.2, 0.2, 0.2]}}}, "in_rev-vdW-DF2": {"apart": {"SiF3*": "Si to 2 Mo; F to 1 Mo", "F*": "F to 1 Si", "SiF2*": "Si to 2 Mo"}, "along_the_path": {"before": {"eV_against_the_top_on_the_structures_mesh": -0.55, "parting_F1–Si2_Å": 1.61, "bonded": "Si to 2 Mo; F to 1 Mo"}, "top": {"eV_against_the_top_on_the_structures_mesh": 0.0, "parting_F1–Si2_Å": 2.16, "bonded": "F to 1 Si; Si to 1 Mo and 1 Si"}, "after": {"eV_against_the_top_on_the_structures_mesh": -0.43, "parting_F1–Si2_Å": 3.76, "bonded": "F to 1 Si; Si to 2 Mo"}}, "at_the_top": {"bonds_to_the_slab_Å": {"F1–Si(s)": [1.75], "Si2–Mo(s)": [2.41], "Si2–Si(s)": [2.86]}, "own_bonds_Å": {"F1–Si2": 2.16, "Si2–F3": 1.6, "Si2–F4": 1.6}, "bader_charge_e": -0.74, "bader_charges_e": {"F1": -0.88, "Si2": 1.84, "F3": -0.85, "F4": -0.85}, "work_function_eV": {"clean": 4.92, "with_it": 5.31}, "d_band_centre_of_the_bonded_atoms_when_clean_eV": -0.32, "largest_move_of_a_slab_atom_Å": 0.13, "wavenumbers_cm-1": "111i 48 80 106 160 193 207 259 369 479 833 872", "structure_Å": "F1 0.00 0.00 1.76; Si2 0.76 2.00 1.48; F3 2.13 1.59 2.22; F4 -0.11 2.62 2.67; Si(s) -0.16 -0.30 0.04; Mo(s) 0.32 2.11 -0.89"}}, "run_times": ["a search for a fragment's poses with the learned potential PET-MAD (58 atoms): 426 s on 16 vCPUs (AMD EPYC).", "a search for a step's saddles with the learned potential PET-MAD (58 atoms): 350 s on 16 vCPUs (Intel Xeon).", "rev-vdW-DF2 search for a saddle and its ends in our DFT code, with the learned potential PET-MAD choosing the steps (58 atoms): 250 s on 16 vCPUs (AMD EPYC).", "rev-vdW-DF2 relaxation of a slab in our DFT code (54 atoms): 20 s on 16 vCPUs (AMD EPYC).", "rev-vdW-DF2 single point on a slab in our DFT code, with a search for lower electronic states, 3 runs (54 to 58 atoms): 14 to 436 s each on 16 vCPUs (AMD EPYC, Intel Xeon).", "r²SCAN+rVV10 single point on a slab in our DFT code, with a search for lower electronic states, 2 runs (54 to 58 atoms): 105 to 232 s each on 16 vCPUs (Intel Xeon).", "optB88-vdW single point on a slab in our DFT code, with a search for lower electronic states, 2 runs (54 to 58 atoms): 19 to 31 s each on 16 vCPUs (AMD EPYC).", "RPBE single point on a slab in our DFT code, with a search for lower electronic states, 2 runs (54 to 58 atoms): 16 to 114 s each on 16 vCPUs (AMD EPYC, Intel Xeon).", "searches for saddles and their ends with a learned potential, and not DFT (58 atoms): 19 s on one shared H100.", "rev-vdW-DF2 force constants of an adsorbate by finite differences in our DFT code (58 atoms): 244 s on 16 vCPUs (Intel Xeon)."]}